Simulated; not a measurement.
{"formula": "Hf2PdSb", "space_group": "P2_1/m", "property": "optical response and colour of a metal", "method": {"name": "r²SCAN", "program": "dft", "known_error": "In our tests on 21 metals, its reflectance near 633 nm missed the measured one by 4 percentage points in the median, but by 19 to 28 in copper, TiN and AuAl₂, and in an earlier test by 38 in VN."}, "notes": ["The spectrum is that of independent particles, without local fields or spin–orbit coupling. The free electrons' damping isn't calculated, but taken as 0.1 eV. The transitions between bands are smeared by 0.1 eV, and their lifetimes, which would smooth peaks and dips, are left out.", "A reflectance is a flat surface's at normal incidence, and the colour is that of its mirror reflection in daylight. They and ε are means over polarisations. The film is free-standing and has that mean ε, and the sunlight is AM1.5G. The sphere is far smaller than the wavelength, and a value for a range is a mean over photon energy.", "The lowest plasmon is taken as the first energy at which ε₁ rises through zero with an ε₂ under 2, or under 5 if that zero is sharp. The strongest peak of energy loss can lie far higher. Over 8 eV ε₁ often grazes zero, so the plasmon can be many eV wide, and another zero could have counted. Its energy hasn't been tested against measurement."], "structure": {"cell": {"a": 5.597, "b": 3.942, "c": 7.933, "beta": 109.04}, "sites": [["Hf", "2e", 0.1851, 0.25, 0.4186], ["Hf", "2e", 0.7399, 0.25, 0.936], ["Pd", "2e", 0.1301, 0.25, 0.8066], ["Sb", "2e", 0.6141, 0.25, 0.2973]], "relaxed_in": "r²SCAN", "starting_structure": "a calculated one from the Alexandria database"}, "values": {"unscreened_plasma_energy_of_free_electrons_eV": 3.0, "least_unscreened_plasma_energy_over_polarisations_eV": 2.28, "polarisation_of_plasmon_and_onset": "in the direction in which the crystal conducts best", "lowest_plasmon_eV": 15.68, "interband_onset_eV": null, "reflectance_percent": {"450 nm": 41, "550 nm": 42, "633 nm": 44, "650 nm": 44}, "permittivity_at_633_nm": {"ε1": 5.3, "ε2": 15}, "interband_ε2": {"0.5 eV": 62, "0.75 eV": 47, "1 eV": 29, "1.25 eV": 18, "1.5 eV": 14, "2 eV": 15, "3 eV": 13, "5 eV": 11}, "colour_CIELAB": {"L*": 71, "a*": 2, "b*": 1, "C*": 2}, "sunlight_absorbed_by_an_opaque_piece_percent": 50, "daylight_through_a_10_nm_film_percent": 32, "width_of_hyperbolic_range_eV": 0.0, "absorption_of_a_small_sphere_in_water_um2_per_um3": {"400 to 700 nm": 13, "700 to 1350 nm": 7.4}, "mean_interband_ε2_from_800_to_2500_nm": 32}, "ground_state": {"method": "r²SCAN", "program": "dft", "energy_above_hull_meV_per_atom": 80, "magnetic_order": "none"}, "notes_on_the_results": {"notes": ["The free electrons' plasma energy is 3.00 eV (3.8 along b, 2.7 nearly perpendicular to the bc plane and 2.3 at 5° from c). The plasmon is given for light polarised in the direction in which the crystal conducts best. That polarisation's ε₁ first rises through zero at 1.31 eV, but with an ε₂ of 15 that is too damped to count as a plasmon. The lowest zero that is sharp, or has little loss, is the plasmon at 15.68 eV.", "For light polarised in the direction in which the crystal conducts best, the ε₂ of the transitions between bands is already over 1 at 0.3 eV, the lowest energy that is looked at, so no onset is given. A clear window, in which it stays under 1 just above the plasmon, is looked for only where the plasmon lies under 5 eV.", "At 633 nm, depending on the polarisation, the reflectance runs from 39 to 48%, a contrast of 9 points.", "The absorption of a small sphere of it in water has no strong, clear peak between 0.5 and 5 eV, but rises to 45 μm² per μm³ by 5 eV. The sphere's plasmon needs ε₁ near −3.5 and a small ε₂.", "From 4.61 eV to 6.10 eV, ε₁ is negative for one polarisation and positive for another, and that is the widest of several such stretches. But to count as hyperbolic it has to be larger in size than ε₂ in both, and no such range is 0.05 eV wide. Within that stretch it comes nearest at 5.31 eV, where ε is −1.2 + 9.2i along b and 1.3 + 10i at 15° from a."]}, "run_times": {"this_property": ["r²SCAN single point with independent-particle optics (8 atoms, 360 k-points, 90-point k-mesh for the optics, 164 bands, k·p interpolation between the k-points): 2.2 min on 4 vCPUs (Intel Xeon)."]}}